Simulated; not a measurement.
{"formula": "AgCdGaTe3", "space_group": "Cm", "property": "a calculation that gave no result", "of": {"calculation": "a switching path"}, "method": {"name": "a switching path, for the crystal as relaxed in r²SCAN+rVV10", "program": "The DFT code for the ground state"}, "notes": ["The remaining notes are on the crystal's structure and ground state.", "The ground state's two gaps alone don't show whether spin–orbit coupling has inverted the bands.", "r²SCAN+rVV10 puts Cu's and Ag's filled d levels too high, so such a compound's gap is typically 0.6 to 1.1 eV too narrow, and can close.", "With spin–orbit coupling a gap in r²SCAN+rVV10 is usually too narrow, unless the bands are inverted, so it needn't be nearer the real one than the gap without."], "structure": {"cell": {"a": 14.825, "b": 4.427, "c": 6.43, "beta": 115.76}, "sites": [["Ag", "2a", 0, 0, 0], ["Cd", "2a", 0.3273, 0, 0.3238], ["Ga", "2a", 0.6592, 0, 0.6402], ["Te", "2a", 0.1593, 0, 0.8831], ["Te", "2a", 0.5006, 0, 0.2534], ["Te", "2a", 0.8247, 0, 0.59]], "relaxed_in": "r²SCAN+rVV10", "starting_structure": "a calculated one, made by putting other elements into a structure from the Materials Project or the Crystallography Open Database and relaxing it with the learned potential PET-OMat"}, "ground_state": {"method": "r²SCAN+rVV10", "program": "dft", "energy_above_hull_meV_per_atom": 22, "magnetic_order": "none"}, "notes_on_the_results": {"notes": ["The polarisation would be the change from a reference, a non-polar structure halfway to the reversed crystal, and each one that DFT was given couldn't be relaxed, or changed too far as it relaxed. The search found only far references, which take a large shear, or a shift of over 1.2 Å for some atom or 0.56 Å as a root mean square. A real crystal may well not switch by so long a route. Of five far references that were found, DFT was given only the one that a learned potential, PET-OMat, chose after relaxing each itself. No value here is the potential's."]}, "run_times": {"this_calculation": ["The learned potential PET-OMat, screening of polarisation-switching paths (6 atoms, 5 paths): 25 s on 4 vCPUs (AMD EPYC).", "r²SCAN+rVV10 relaxation, 2 runs (6 atoms): 27 s (240 k-points, 9 steps) and 33 s (112 k-points, 17 steps) on 16 vCPUs (AMD EPYC).", "r²SCAN+rVV10 single point (6 atoms, 480 k-points): 13 s on 16 vCPUs (AMD EPYC).", "Together these used 21 vCPU-minutes."]}}